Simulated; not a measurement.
{"formula": "Fe2NiPt", "space_group": "I-4m2", "property": "magnetocrystalline anisotropy and orbital moments", "method": {"name": "r²SCAN with spin–orbit coupling, in the projected form, by second variation, summed by tetrahedra", "program": "dft", "known_error": "On 20 ferromagnetic metals in our tests, given their measured structures and orders, it had the measured easy direction for 16 and the anisotropy constant within a factor of two for 10, but another order can reverse its sign. r²SCAN has no unique form for spins that can tilt. On 60 random magnets with small cells, in the DFT code but with smearing, older PAW data and coarser k-meshes, the spin–orbit part in its multicollinear form, which we trust less, differed from the projected form's by a median of 21%, and had the other sign for 6. In the projected form, second variation came within 10% of self-consistent runs for 56 of the 58 of those that had both."}, "notes": ["The anisotropy field is 2K/M, the magnetic hardness is √(K/μ₀M²), and the bound on the energy product is for a coercivity as large as that field.", "With so heavy an element, second variation can be a third off a self-consistent result.", "The anisotropy is for 0 K, and includes the dipolar energy. We haven't tested the orbital moments against measurements.", "An element's sites are numbered as they come in the structure.", "The remaining notes are on the crystal's structure and ground state.", "r²SCAN puts the magnetic metals Cr, Fe and Co too low in energy beside many of their compounds, so one that has been made can seem unstable, most of all where that element is among its competing phases.", "r²SCAN can give a metal moments that are too large, or that the real one lacks, and can choose the wrong order."], "values": {"anisotropy_constant_MJ_per_m3": 1.34, "anisotropy_energy_meV_per_magnetic_atom": 0.14, "easy_axis": "c", "direction_is_clear_of_the_k_point_error": true, "anisotropy_field_T": 2.0, "magnetic_hardness_parameter": 0.77, "bound_on_the_energy_product_kJ_per_m3": 565, "spin_magnetisation_T": 1.69, "orbital_moments_μB": {"spins along c": {"Fe1": 0.063, "Fe2": 0.068, "Ni": 0.056, "Pt": 0.101}, "spins along a": {"Fe1": 0.083, "Fe2": 0.07, "Ni": 0.036, "Pt": 0.113}}}, "measured": ["Measured on Fe0.5Pt0.25Ni0.25 (alloy, L1_0, P4/mmm): saturation magnetisation 1.659 T (film).", "Measured on Fe2NiPt (L1_0, P4/mmm): saturation magnetisation 1.66 T (film on MgO, nominal 25 at.% Ni, SQUID magnetometry)."], "structure": {"cell": {"a": 3.677, "c": 7.495}, "sites": [["Fe", "2a", 0, 0, 0], ["Fe", "2c", 0, 0.5, 0.25], ["Ni", "2b", 0, 0, 0.5], ["Pt", "2d", 0, 0.5, 0.75]], "relaxed_in": "r²SCAN", "starting_structure": "a calculated one from the Alexandria database"}, "ground_state": {"method": "r²SCAN", "program": "dft", "energy_above_hull_meV_per_atom": 48, "magnetic_order": "ferromagnetic"}, "notes_on_the_results": {"notes": ["Spin–orbit coupling is added to the collinear state by second variation. In r²SCAN the spin moments within atomic spheres are Fe1 3.17, Fe2 3.16, Ni 0.86, Pt 0.45 μB. The magnetic atoms are taken to be those of Fe1, Fe2 and Ni.", "The easy axis is c. Spins at right angles to it, along a, cost 0.141 meV per magnetic atom more, so K = 1.34 MJ/m³, to within about 0.11 from the k-points and how they are summed.", "In meV per magnetic atom, the energy along a less that along c is made of +0.133 from spin–orbit coupling in second variation with smearing, −0.003 from removing the smearing and +0.011 from the dipolar fields between the atoms (without a sample's shape). Half the change in each element's spin–orbit energy is Fe −0.095, Ni +0.073, Pt +0.175. That splits what two elements cause together equally between them, and would add up to the first part if second order were exact.", "Orbital moments are means over a site's atoms, projected on orthogonalised (Löwdin) atomic orbitals, in second variation, and positive where parallel to the atom's spin.", "The dipolar part is summed over the spin density of the run without spin–orbit coupling. It leaves out each atom's field on itself, taking an atom to be all the points that lie nearest to it.", "In its projected form, r²SCAN sees the spin density only along the direction that is being tested, so a tilt of the spins away from that direction has no exchange field.", "The finest k-mesh has 23,328 points. The directions' energies are summed on it by tetrahedra, which have no smearing but converge more slowly with the k-mesh. The density, the spin and orbital moments and the elements' shares have a Gaussian smearing of 0.1 eV. The PAW data and the cutoff, of 627 eV, are the defaults of the DFT code.", "The remaining notes are on the crystal's structure and ground state.", "The crystal lies 48 meV per atom above another structure of this formula, one from Alexandria in space group P4/mmm."]}, "run_times": {"this_property": ["r²SCAN single point (4 atoms, 864 k-points, spin-polarised): 21 s on 4 vCPUs (Intel Xeon).", "NumPy and SciPy, dipolar sum over the spin density: 2 s on 4 vCPUs (Intel Xeon).", "r²SCAN single point with force-theorem magnetic anisotropy, continued from the converged state, 2 runs (4 atoms, 864 k-points, spin-polarised): 2.7 min (6,912-point k-mesh for the non-self-consistent bands) and 5.2 min (23,328-point k-mesh for the non-self-consistent bands) on 4 vCPUs (Intel Xeon).", "Together these used 33 vCPU-minutes."]}}